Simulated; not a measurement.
{"formula": "Mg4Ag15Ga", "space_group": "P4/mmm", "property": "Bader charges", "method": {"name": "r²SCAN, with Bader's analysis of the density", "program": "our DFT code", "known_error": "In our tests on over 100 crystals, our DFT code's and VASP's mean charges of an element differed by 0.01 e in the median, and by about 0.3 e at most, in perchlorates, where our DFT code's match a calculation with all the electrons."}, "notes": ["Sites are numbered by element in the order of the structure's list, and are given only where an element's atoms differ by 0.05 e or more.", "A Bader charge is not an oxidation state: in a salt it's usually smaller, and in an alloy it also counts how the atoms share the space.", "Our own script averages the atoms' charges, and gives any maximum of the density on a bond between two like atoms of a non-metal or metalloid to those atoms.", "Electrons between the atoms, as in an electride, count as an atom's unless the density has a maximum there."], "values": {"mean_charges_e": {"Mg": 1.57, "Ag": -0.43, "Ga": 0.24}, "charges_of_unlike_sites_e": {"Ag1": -0.09, "Ag2": -0.52, "Ag3": -0.53, "Ag4": -0.53, "Ag5": -0.3, "Ag6": -0.52}, "mean_basin_volumes_Å3": {"Mg": 6.2, "Ag": 20.4, "Ga": 15.8}}, "structure": {"cell": {"a": 4.108, "c": 20.568}, "sites": [["Mg", "2g", 0, 0, 0.1985], ["Mg", "2g", 0, 0, 0.3994], ["Ag", "1c", 0.5, 0.5, 0], ["Ag", "2e", 0, 0.5, 0.5], ["Ag", "2h", 0.5, 0.5, 0.1981], ["Ag", "2h", 0.5, 0.5, 0.3994], ["Ag", "4i", 0, 0.5, 0.0979], ["Ag", "4i", 0, 0.5, 0.2989], ["Ga", "1a", 0, 0, 0]], "relaxed_in": "r²SCAN", "starting_structure": "a calculated one from the Alexandria database"}, "ground_state": {"method": "r²SCAN", "program": "our DFT code", "energy_above_hull_meV_per_atom": 10, "magnetic_order": "none"}, "run_times": {"this_property": ["Our DFT code, r²SCAN single point with Bader charges (20 atoms, 676 k-points): 56 s on 16 vCPUs (Intel Xeon)."]}}